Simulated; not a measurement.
{"material": "amorphous SiO₂/largely crystalline HfO₂ with an oxide layer of 75% B and 25% Sm", "family": "dipole layers between amorphous silica and largely crystalline hafnia", "design": {"dopant": "Sm", "codopant": "B", "share": 75}, "added_cations_1e14_per_cm2": {"B": 5.44, "Sm": 1.81}, "method": "Learned potentials made this structure. NEP89 quenched the two films, and PET-MAD relaxed them, and then, with every mass set to 25 u, melted the middle of the stack at 5000 K, held it at 3200 K for 4.5 ps, cooled it to 1400 K in 9 ps and then to 100 K, and relaxed it. r²SCAN in our DFT code at 500 eV (PAW, Γ point, dipole correction) then relaxed it for up to 12 steps, towards 0.12 eV/Å. Atoms tagged 0 stayed where the potentials put them, and those tagged 2 moved as one body. The undoped stacks' and crystalline oxides' values were calculated beforehand in our DFT code, with the same PAW files. A threshold shift is the vacuum step of a blank, which is the same stack with a layer of HfO₂, less this stack's. The learned potential is poor for open 4f shells, so it melted Y in place of Sm, and only the DFT relaxation tells the two apart. There Sm is trivalent, with its 4f electrons held in the core, so their levels are left out of the gap.", "check_against_measurements": "This method missed its check: for six elements, differences between mean shifts were 0.32 V off, where 0.25 was allowed and predicting no change gives 0.44. That supports a large change's direction, and not its size. The other quantities are unchecked. No measured shift was compared for B. No measured shift was compared for Sm.", "limits": "There is no silicon channel, gate metal or fixed charge, and the layer was put at the interface by hand. The potentials have no explicit long-range electrostatics. PET-MAD's energies favour large dipoles more than r²SCAN's do, so it probably exaggerates differences between layers. The slab's free faces can set its gap. The melt's height is fixed by an assumed volume for each oxide, which the added thickness mostly repeats.", "note": "This is one small glass. Its step scatters from glass to glass by 0.6 to 1.2 V, depending on the layer, so only the mean of many is a prediction. A state's shares are as our DFT code divides it among the atoms, and another division would give other shares.", "caution": "Some of these results are doubtful; see the notes after them.", "zero_of_the_shifts": "The blank only adds HfO₂ to HfO₂, which should shift nothing, yet its vacuum step lies 0.26 ± 0.05 V from that of the stack with no layer, for an unknown cause. So the zero of these shifts is unsure by about that much, and those from the blank were mostly more negative than the measured ones. This layer's mean shift is negative from the blank and positive from the stack with no layer, so the calculation doesn't show which way it moves a threshold.", "threshold_shift_of_all_cells_V": {"mean": -0.208, "standard_error": 0.078, "cells": 127, "mean_from_the_stack_with_no_layer": 0.052}, "r2SCAN": {"vacuum_step_hafnia_less_silica_eV": -1.327, "slab_gap_eV": 4.285, "highest_filled_state_shares": {"Si": 0.01, "O": 0.93, "Hf": 0.03, "B": 0.02, "Sm": 0.01}, "lowest_empty_state_shares": {"Si": 0.0, "O": 0.4, "Hf": 0.6, "B": 0.0, "Sm": 0.0}, "threshold_shift_V": -0.514, "largest_force_left_eV_per_angstrom": 0.119, "dopants": {"B": {"effective_coordination_number": 3.09, "oxygen_bond_angstrom": 1.378, "share_of_its_oxygens_on_Si": 0.44, "share_of_its_oxygens_on_Hf": 0.5}, "Sm": {"effective_coordination_number": 5.82, "oxygen_bond_angstrom": 2.348, "share_of_its_oxygens_on_Si": 0.08, "share_of_its_oxygens_on_Hf": 0.85}}, "Si_O_Si_bridges": 43, "oxygens_on_one_Si": 10, "O_O_bonds": 0}, "structure_from_the_learned_potentials": {"cell_angstrom": [10.5, 10.5, 29.0], "elements": "Si O O O O Si Si O O O Si O Si O O Si Si O Si Si O O O O O O O Si O O Si O O O O O O O Si O Si Si O O Si O Si O O O O Si O O O O Si O O O Si O O Si O O Si O O Si Si Si O O O O Hf O O Hf Hf O O O O O Hf O O O O O Hf O O O Hf O O O O O O Hf O O Hf Hf Hf O O O O O Hf O O Hf Hf Hf O O Hf O O Hf O O O O Hf Hf O O Hf O Hf O Hf Hf O Hf Hf O B O O O O O O B B O Sm O Sm B B O O O O B", "tags": "11111010010010001101010101001101001111001001101010010010000111100101101111211121121112111212112221221111212212122111111222222121212211222212222211111111111111111111", "positions_angstrom": [[7.64, 1.436, 15.185], [9.292, 4.535, 15.054], [1.596, 8.409, 11.658], [7.025, 9.535, 11.877], [6.7, 2.676, 15.896], [1.683, 9.349, 5.991], [9.157, 6.903, 9.658], [3.358, 4.165, 8.587], [4.925, 0.256, 5.749], [8.519, 8.196, 10.361], [9.61, 0.079, 6.175], [5.833, 0.377, 8.215], [4.284, 2.802, 11.38], [0.012, 7.313, 8.867], [5.95, 8.423, 5.419], [5.747, 9.278, 8.485], [8.52, 2.583, 10.027], [4.511, 4.435, 11.501], [7.364, 8.308, 6.263], [7.213, 2.068, 11.985], [2.105, 6.207, 7.834], [1.308, 2.374, 11.283], [8.967, 1.576, 5.997], [1.954, 0.338, 12.363], [4.511, 8.769, 7.54], [5.384, 8.973, 10.001], [7.072, 8.589, 7.847], [4.584, 9.181, 5.946], [9.934, 3.335, 9.886], [3.298, 2.263, 12.568], [1.116, 0.447, 8.296], [5.623, 1.961, 11.759], [8.209, 4.13, 6.688], [3.106, 8.949, 5.268], [8.321, 5.647, 13.255], [2.984, 6.335, 12.545], [8.192, 1.23, 10.931], [4.588, 9.59, 12.579], [8.014, 2.541, 6.92], [8.266, 6.064, 8.588], [9.714, 5.634, 12.436], [0.682, 6.831, 7.463], [0.907, 7.991, 6.384], [9.944, 9.962, 11.658], [5.59, 8.794, 11.605], [1.533, 2.036, 8.281], [8.578, 9.081, 11.73], [8.243, 2.182, 8.491], [1.526, 4.9, 10.223], [2.145, 10.183, 7.303], [6.48, 2.259, 6.512], [1.043, 9.911, 11.353], [10.131, 0.107, 7.733], [10.202, 5.732, 6.807], [7.558, 1.754, 13.535], [7.892, 6.78, 6.094], [8.597, 5.654, 7.038], [3.987, 2.076, 7.321], [8.492, 9.428, 5.856], [9.461, 5.927, 10.888], [4.209, 6.066, 11.508], [3.695, 6.41, 9.99], [7.62, 3.463, 11.132], [5.31, 1.259, 6.953], [0.48, 10.253, 5.297], [3.728, 2.186, 9.977], [3.064, 2.584, 8.519], [1.261, 10.344, 9.799], [5.395, 7.15, 11.834], [2.675, 5.5, 9.154], [1.773, 7.353, 12.885], [0.597, 3.747, 10.92], [0.955, 3.413, 16.521], [2.321, 8.527, 18.917], [1.972, 9.316, 21.918], [0.274, 0.029, 20.083], [8.924, 1.088, 19.56], [0.356, 6.577, 13.067], [8.971, 9.316, 21.917], [3.762, 0.426, 13.78], [1.886, 6.759, 19.594], [3.722, 8.99, 23.731], [3.438, 10.084, 15.424], [8.813, 7.756, 15.438], [2.373, 3.25, 18.993], [1.968, 1.344, 21.717], [0.028, 2.991, 14.908], [0.309, 5.337, 20.101], [8.668, 8.28, 13.144], [5.471, 4.065, 21.917], [7.172, 0.082, 20.107], [8.972, 4.068, 21.92], [5.682, 6.852, 19.491], [4.853, 1.816, 14.718], [3.721, 1.297, 23.671], [0.22, 6.55, 23.681], [3.723, 10.429, 22.2], [8.992, 10.137, 18.099], [7.222, 6.548, 23.676], [1.973, 4.068, 21.915], [3.722, 0.574, 19.951], [5.206, 8.513, 18.555], [5.133, 3.259, 19.063], [5.624, 1.414, 19.546], [0.224, 3.738, 23.73], [7.586, 7.738, 18.947], [5.471, 7.844, 23.307], [0.22, 10.431, 22.201], [6.983, 9.435, 17.61], [7.22, 3.738, 23.732], [2.006, 5.584, 17.967], [0.221, 8.992, 23.73], [8.969, 1.344, 21.72], [1.749, 0.437, 17.921], [3.816, 4.422, 18.106], [7.372, 5.863, 15.449], [6.629, 7.952, 16.324], [0.494, 4.125, 18.28], [8.933, 6.398, 19.569], [8.971, 7.844, 23.308], [8.973, 6.596, 21.723], [3.723, 6.548, 23.679], [5.471, 2.593, 23.306], [5.469, 1.343, 21.72], [0.221, 1.298, 23.673], [1.856, 1.445, 19.605], [7.22, 8.99, 23.731], [5.446, 5.672, 17.925], [5.469, 6.591, 21.723], [10.437, 4.166, 12.39], [8.972, 2.593, 23.306], [1.97, 7.845, 23.311], [10.458, 7.682, 19.185], [7.179, 5.398, 20.074], [0.222, 5.183, 22.208], [5.472, 9.315, 21.915], [3.722, 5.182, 22.205], [7.222, 1.297, 23.677], [0.447, 9.363, 18.2], [7.222, 5.18, 22.205], [1.97, 6.596, 21.726], [1.972, 2.593, 23.303], [7.223, 10.431, 22.204], [3.721, 3.739, 23.731], [7.546, 7.223, 15.708], [3.757, 5.8, 19.95], [10.479, 9.092, 14.422], [7.547, 2.337, 18.903], [1.293, 2.104, 13.734], [9.104, 4.998, 18.098], [4.539, 3.51, 16.44], [1.864, 1.858, 12.469], [1.076, 8.603, 15.119], [1.129, 8.682, 16.458], [7.032, 4.108, 17.747], [7.25, 0.025, 15.805], [3.624, 9.746, 17.533], [8.336, 5.332, 14.59], [9.307, 8.402, 14.335], [5.55, 0.421, 17.832], [10.435, 2.453, 19.259], [9.179, 1.756, 15.554], [2.047, 7.992, 14.353], [5.271, 2.652, 15.668]]}, "structure_after_r2SCAN": {"cell_angstrom": [10.5, 10.5, 29.0], "elements": "Si O O O O Si Si O O O Si O Si O O Si Si O Si Si O O O O O O O Si O O Si O O O O O O O Si O Si Si O O Si O Si O O O O Si O O O O Si O O O Si O O Si O O Si O O Si Si Si O O O O Hf O O Hf Hf O O O O O Hf O O O O O Hf O O O Hf O O O O O O Hf O O Hf Hf Hf O O O O O Hf O O Hf Hf Hf O O Hf O O Hf O O O O Hf Hf O O Hf O Hf O Hf Hf O Hf Hf O B O O O O O O B B O Sm O Sm B B O O O O B", "tags": "11111010010010001101010101001101001111001001101010010010000111100101101111211121121112111212112221221111212212122111111222222121212211222212222211111111111111111111", "positions_angstrom": [[7.881, 1.493, 15.056], [9.009, 4.46, 15.106], [1.669, 8.374, 11.614], [7.093, 9.523, 11.875], [6.897, 2.683, 15.732], [1.683, 9.349, 5.991], [9.162, 6.901, 9.643], [3.358, 4.165, 8.587], [4.925, 0.256, 5.749], [8.534, 8.191, 10.345], [9.61, 0.079, 6.175], [5.833, 0.377, 8.215], [4.35, 2.796, 11.338], [0.012, 7.313, 8.867], [5.95, 8.423, 5.419], [5.747, 9.278, 8.485], [8.545, 2.595, 9.999], [4.633, 4.412, 11.434], [7.364, 8.308, 6.263], [7.264, 2.062, 11.918], [2.105, 6.207, 7.834], [1.354, 2.369, 11.191], [8.967, 1.576, 5.997], [2.059, 0.338, 12.262], [4.511, 8.769, 7.54], [5.425, 8.957, 9.998], [7.072, 8.589, 7.847], [4.584, 9.181, 5.946], [9.947, 3.363, 9.872], [3.328, 2.32, 12.517], [1.116, 0.447, 8.296], [5.66, 1.904, 11.763], [8.209, 4.13, 6.688], [3.106, 8.949, 5.268], [8.408, 5.689, 13.194], [3.098, 6.294, 12.483], [8.249, 1.227, 10.88], [4.645, 9.486, 12.538], [8.014, 2.541, 6.92], [8.266, 6.064, 8.588], [9.793, 5.665, 12.396], [0.682, 6.831, 7.463], [0.907, 7.991, 6.384], [10.016, 9.96, 11.611], [5.681, 8.741, 11.582], [1.533, 2.036, 8.281], [8.649, 9.083, 11.702], [8.243, 2.182, 8.491], [1.541, 4.921, 10.238], [2.145, 10.183, 7.303], [6.48, 2.259, 6.512], [1.115, 9.879, 11.318], [10.131, 0.107, 7.733], [10.202, 5.732, 6.807], [7.752, 1.816, 13.425], [7.892, 6.78, 6.094], [8.597, 5.654, 7.038], [3.987, 2.076, 7.321], [8.492, 9.428, 5.856], [9.528, 5.923, 10.856], [4.318, 6.036, 11.443], [3.744, 6.388, 9.952], [7.606, 3.463, 11.065], [5.31, 1.259, 6.953], [0.48, 10.253, 5.297], [3.785, 2.173, 9.948], [3.064, 2.584, 8.519], [1.305, 10.31, 9.767], [5.532, 7.086, 11.759], [2.675, 5.5, 9.154], [1.896, 7.316, 12.83], [0.626, 3.741, 10.895], [1.128, 3.767, 16.129], [2.725, 8.73, 18.713], [2.398, 9.57, 21.668], [0.683, 0.292, 19.857], [9.332, 1.347, 19.312], [0.484, 6.521, 13.039], [9.397, 9.57, 21.667], [3.913, 0.478, 13.604], [2.302, 6.96, 19.361], [4.148, 9.244, 23.481], [3.419, 10.163, 15.18], [8.91, 7.864, 15.402], [2.766, 3.439, 18.617], [2.394, 1.597, 21.467], [0.078, 3.166, 14.662], [0.738, 5.534, 19.843], [8.792, 8.268, 13.095], [5.897, 4.318, 21.667], [7.594, 0.313, 19.86], [9.398, 4.322, 21.67], [6.091, 7.014, 19.276], [5.038, 1.803, 14.607], [4.147, 1.551, 23.421], [0.646, 6.803, 23.432], [4.149, 10.682, 21.95], [9.385, 10.36, 17.893], [7.648, 6.802, 23.426], [2.398, 4.321, 21.665], [4.132, 0.821, 19.694], [5.65, 8.758, 18.538], [5.518, 3.469, 18.752], [6.042, 1.657, 19.296], [0.65, 3.992, 23.48], [8.022, 7.893, 18.617], [5.897, 8.097, 23.057], [0.646, 10.684, 21.951], [7.376, 9.61, 17.474], [7.646, 3.992, 23.482], [2.42, 5.82, 17.706], [0.646, 9.245, 23.48], [9.395, 1.598, 21.47], [2.124, 0.626, 17.688], [4.225, 4.644, 17.807], [7.339, 6.082, 15.287], [6.686, 8.194, 16.171], [0.916, 4.363, 17.983], [9.366, 6.609, 19.321], [9.397, 8.098, 23.058], [9.398, 6.849, 21.473], [4.149, 6.801, 23.429], [5.897, 2.846, 23.056], [5.895, 1.597, 21.47], [0.647, 1.551, 23.423], [2.267, 1.675, 19.341], [7.646, 9.243, 23.481], [5.827, 5.903, 17.666], [5.895, 6.845, 21.473], [10.458, 4.149, 12.393], [9.397, 2.846, 23.056], [2.396, 8.099, 23.061], [10.878, 7.936, 19.114], [7.616, 5.625, 19.842], [0.648, 5.436, 21.958], [5.898, 9.568, 21.665], [4.148, 5.435, 21.956], [7.648, 1.55, 23.428], [0.81, 9.577, 18.051], [7.648, 5.434, 21.955], [2.396, 6.849, 21.476], [2.398, 2.846, 23.053], [7.649, 10.684, 21.954], [4.147, 3.992, 23.481], [7.582, 7.424, 15.584], [4.172, 5.99, 19.726], [10.653, 9.063, 14.293], [7.952, 2.572, 18.659], [1.276, 2.093, 13.601], [9.564, 5.274, 17.83], [4.8, 3.693, 16.126], [1.903, 1.842, 12.386], [1.252, 8.61, 15.017], [1.291, 8.727, 16.343], [7.498, 4.346, 17.341], [7.571, 0.043, 15.596], [4.033, 9.903, 17.297], [8.276, 5.403, 14.522], [9.448, 8.437, 14.28], [5.976, 0.628, 17.613], [10.848, 2.688, 18.964], [9.402, 1.855, 15.458], [2.206, 7.934, 14.289], [5.491, 2.711, 15.476]]}, "notes_on_the_results": {"known_limit": "Where our DFT code holds a lanthanide's 4f shell in the core, it uses pslibrary's PAW files with an added f projector. That projector was set by agreement with VASP, so a repeat in VASP isn't wholly independent. "}, "run_times": ["melt and quench of 2 cells with the learned potential PET-MAD, 64 runs (164 atoms): 2,184 to 7,458 s each on 4 vCPUs (AMD EPYC, Intel Xeon).", "r²SCAN relaxation in our DFT code, 128 runs (164 atoms): 127 to 865 s each on 16 vCPUs (AMD EPYC, Intel Xeon).", "HSE06 single point in our DFT code, 4 runs (164 atoms): 640 to 742 s each on 16 vCPUs (AMD EPYC, Intel Xeon)."]}